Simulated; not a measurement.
{"formula": "CuIn2PSe2", "space_group": "I-4m2", "property": "spin–orbit splittings at the band edges", "method": {"name": "r²SCAN with spin–orbit coupling", "program": "dft", "known_error": "In our tests on 11 semiconductors with no atom heavier than tellurium, r²SCAN's split-off energies were typically 5% under the measured ones (in Carrier and Wei, arXiv:cond-mat/0403409), while its gaps are usually too narrow, and its spin splittings have had only one test against measurement (Sakano et al., arXiv:1205.3005)."}, "notes": ["The bands, and so the gap, were made self-consistent with spin–orbit coupling, with no atom moved.", "The remaining notes are on the crystal's structure and ground state.", "r²SCAN+rVV10 puts Cu's and Ag's filled d levels too high, so such a compound's gap is typically 0.6 to 1.1 eV too narrow, and can close."], "caution": "Some of these results are doubtful; see the notes after them.", "structure": {"cell": {"a": 4.13, "c": 17.339}, "sites": [["Cu", "2a", 0, 0, 0], ["In", "4e", 0, 0, 0.3353], ["P", "2c", 0, 0.5, 0.25], ["Se", "4f", 0, 0.5, 0.5722]], "relaxed_in": "r²SCAN+rVV10", "starting_structure": "a calculated one, made by putting other elements into a structure from the Materials Project or the Crystallography Open Database and relaxing it with the learned potential PET-OMat"}, "values": {"r²SCAN_gap_without_the_coupling_eV": 0.14, "r²SCAN_gap_with_the_coupling_eV": 0.12, "valence_top_at": "Γ", "conduction_bottom_at": "Γ", "valence_split_off_energy_eV": 0.08, "valence_spin_splitting_meV": 1, "valence_spin_splitting_coefficient_α_eV_Å": 0.22, "conduction_spin_splitting_meV": 0, "conduction_spin_splitting_coefficient_α_eV_Å": 0.3}, "ground_state": {"method": "r²SCAN+rVV10", "program": "dft", "energy_above_hull_meV_per_atom": 12, "magnetic_order": "none"}, "notes_on_the_results": {"notes": ["r²SCAN's gap with the coupling, 0.12 eV, is well under HSE06's with spin–orbit coupling, 0.76, which can make the spin splittings many times too large.", "Without the coupling, the valence edge at Γ has three levels within 46 meV. With it, the second pair of levels there lies 21 meV lower than the first, and the third 101 meV lower. That fits one threefold level which the crystal field has split, with a split-off energy of 80 meV, though the levels' orbitals weren't examined.", "Without the coupling, the conduction edge isn't a threefold level that lies clear of the other bands, so it gets no split-off energy.", "Spins at the valence edge: the band's two branches lie within 1 meV of each other. Near Γ they part by 2αk, with a linear coefficient α of 0.22 eV Å across [0 0 1] and next to nothing along it. The two branches carry next to no spin. What they have is about 6% of a full spin, and its share on one axis, 50%, doesn't count.", "Spins at the conduction edge: the band's two branches lie within 1 meV of each other. Near Γ they part by 2αk, with a linear coefficient α of 0.30 eV Å across [0 0 1] and next to nothing along it. The spins turn the opposite way to k as k goes round the point, in Dresselhaus's pattern. Their component along any one axis makes up at most 50% of their squared length, with each direction of k weighted by its splitting squared."]}, "run_times": {"this_property": ["r²SCAN single point, 2 runs (6 atoms): 5 s (64 k-points) and 10 s (243 k-points) on 4 vCPUs.", "r²SCAN single point with band energies, 2 runs (6 atoms, 144 k-points): 10 s (bands at 3 k-points) and 12 s (bands at 87 k-points) on 4 vCPUs (AMD EPYC).", "r²SCAN+SOC single point with band energies (6 atoms, 100 k-points, with a search for the band edges): 60 s on 16 vCPUs (Intel Xeon).", "Together these used 18 vCPU-minutes."]}}